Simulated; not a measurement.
{"formula": "MgCr3(SO4)6", "space_group": "P1", "property": "relaxed structure and formation energy", "method": {"name": "r²SCAN+U (U = 1 eV on Cr)", "program": "dft", "known_error": "On oxides and halides with a U in our tests, it missed measured formation enthalpies by 0.03 eV per atom and volumes by 1% on average. Its competing phases and elements may have used any of our builds. Put on one zero, their energies agreed within 0.13 meV per atom in nine of ten, but about one magnetic run in fifty ended in another state."}, "notes": ["The hull is built from a list of measured and predicted phases of these elements, in the same method. Most of those were relaxed by a learned potential and then loosely by DFT, which in a few left the potential's cell as it was.", "The energies of the metals with a U, and of O₂, F₂ and Cl₂, each have a shift that is fitted to measured formation enthalpies.", "A label such as Cr1 counts that element's sites, in the structure's order.", "The formation energy is relative to hcp Mg, Cr's fitted energy, orthorhombic S₈ and O₂'s fitted energy.", "In our tests on oxides, the gap in r²SCAN with a U missed measured ones by 0.5 eV on average, and was about as often too wide as too narrow.", "r²SCAN+U can choose the wrong magnetic order, or give one to a crystal that really has none."], "caution": "Some of these results are doubtful; see the notes after them.", "values": {"formation_energy_eV_per_atom": -1.745, "energy_above_hull_meV_per_atom": 75, "band_gap_eV": 0.19, "gap_is_direct": false, "least_direct_gap_eV": 0.21, "density_g_per_cm3": 2.88, "volume_Å3_per_atom": 12.82, "magnetic_order": "ferromagnetic", "kind_of_order_is_decided_in_this_method": true, "net_moment_μB_per_formula_unit": 8.0, "dimensions_of_bonding": 3, "is_polar": true, "nearest_neighbours_Å": {"S–O": 1.41, "Cr–O": 1.88, "Mg–O": 1.92}, "neighbours": {"Mg": "5 O at 1.92 to 2.30 Å [distorted MgO₅ trigonal bipyramid]", "Cr1 and Cr3": "6 O at 1.95 to 2.04 Å [CrO₆ octahedron, angles 80 to 103°]", "Cr2": "6 O at 1.88 to 1.96 Å [CrO₆ octahedron, angles 82 to 96°]", "S1, S2, S3, S4, S5 and S6": "4 O at 1.41 to 1.55 Å", "O1, O2, O6, O8, O9, O10, O11, O12, O13, O14, O15, O16, O17, O19, O23 and O24": "1 S at 1.46 to 1.53 Å and 1 Cr at 1.88 to 2.00 Å (S–O–Cr 135 to 157°)", "O3, O4 and O18": "1 S at 1.45 to 1.46 Å and 1 Mg at 1.92 to 2.12 Å", "O5, O20 and O21": "1 S at 1.41 to 1.43 Å", "O7 and O22": "1 S at 1.53 to 1.55 Å, 1 Cr at 2.03 to 2.04 Å and 1 Mg at 2.09 to 2.30 Å"}, "shortest_distances_of_other_pairs_Å": {"Mg–Cr": 3.63}, "lowest_mixture_of_other_formulas": [{"formula": "Cr2(SO4)3", "space_group": "R-3", "share_of_atoms": 0.75, "formation_energy_eV_per_atom": -1.794}, {"formula": "MgS2O7", "space_group": "P-1", "share_of_atoms": 0.147, "formation_energy_eV_per_atom": -1.896, "structure_is_from": "the Materials Project"}, {"formula": "MgSO4", "space_group": "Cmcm", "share_of_atoms": 0.088, "formation_energy_eV_per_atom": -2.221, "structure_is_from": "the Materials Project"}, {"formula": "O2", "share_of_atoms": 0.015}], "energy_above_that_mixture_meV_per_atom": 75}, "structure": {"cell": {"a": 8.202, "b": 8.115, "c": 8.774, "alpha": 62.92, "beta": 63.82, "gamma": 60.91}, "sites": [["Mg", "1a", -0.0065, 0.0139, 0.0083], ["Cr", "1a", 0.1741, 0.5161, 0.2997], ["Cr", "1a", 0.4709, 0.7994, 0.4243], ["Cr", "1a", 0.6811, 0.0129, 0.8088], ["S", "1a", 0.0762, 0.111, 0.6021], ["S", "1a", 0.3019, 0.8934, 0.1155], ["S", "1a", 0.3674, 0.409, 0.6139], ["S", "1a", 0.5474, 0.1992, 0.1173], ["S", "1a", 0.7847, 0.7023, 0.5996], ["S", "1a", 0.861, 0.6444, 0.1051], ["O", "1a", 0.0559, 0.5446, 0.1347], ["O", "1a", 0.116, 0.2732, 0.4422], ["O", "1a", 0.0998, 0.1172, 0.755], ["O", "1a", 0.1555, 0.0911, 0.0814], ["O", "1a", 0.1931, 0.462, 0.7506], ["O", "1a", 0.2109, 0.9171, 0.5709], ["O", "1a", 0.2162, 0.7675, 0.1082], ["O", "1a", 0.3257, 0.8026, 0.2957], ["O", "1a", 0.3383, 0.4363, 0.4476], ["O", "1a", 0.4225, 0.396, 0.1363], ["O", "1a", 0.486, 0.5361, 0.5586], ["O", "1a", 0.4478, 0.059, 0.2552], ["O", "1a", 0.4909, 0.8776, 0.9802], ["O", "1a", 0.5008, 0.2004, 0.6633], ["O", "1a", 0.5677, 0.2065, 0.9383], ["O", "1a", 0.5918, 0.8206, 0.5518], ["O", "1a", 0.7224, 0.6904, 0.273], ["O", "1a", 0.7356, 0.14, 0.1413], ["O", "1a", 0.8001, 0.826, 0.6705], ["O", "1a", 0.7861, 0.5102, 0.7194], ["O", "1a", 0.8175, 0.5364, 0.0485], ["O", "1a", 0.8645, 0.8474, 0.9647], ["O", "1a", 0.8755, 0.1328, 0.6337], ["O", "1a", 0.945, 0.6967, 0.4282]], "relaxed_in": "r²SCAN+U (U = 1 eV on Cr)", "before_relaxation": {"source": "a calculated one from the Materials Project", "space_group": "P1", "cell": {"a": 8.337, "b": 8.367, "c": 8.995, "alpha": 62.36, "beta": 63.15, "gamma": 60.36}, "sites": [["Mg", "1a", 0, 0, 0], ["Cr", "1a", 0.1762, 0.5123, 0.3007], ["Cr", "1a", 0.4679, 0.8012, 0.4241], ["Cr", "1a", 0.675, 0.0116, 0.8136], ["S", "1a", 0.0723, 0.1118, 0.6019], ["S", "1a", 0.3029, 0.8938, 0.1077], ["S", "1a", 0.3658, 0.4088, 0.6073], ["S", "1a", 0.5474, 0.1998, 0.1168], ["S", "1a", 0.7898, 0.7036, 0.603], ["S", "1a", 0.8605, 0.6423, 0.11], ["O", "1a", 0.0572, 0.5521, 0.1321], ["O", "1a", 0.1069, 0.2759, 0.446], ["O", "1a", 0.1096, 0.1065, 0.7497], ["O", "1a", 0.1586, 0.0873, 0.0627], ["O", "1a", 0.1795, 0.4617, 0.7361], ["O", "1a", 0.1972, 0.9247, 0.5638], ["O", "1a", 0.2165, 0.7639, 0.1143], ["O", "1a", 0.3253, 0.8246, 0.2826], ["O", "1a", 0.3504, 0.4385, 0.4367], ["O", "1a", 0.4225, 0.396, 0.13], ["O", "1a", 0.4675, 0.5349, 0.5747], ["O", "1a", 0.4705, 0.0619, 0.2791], ["O", "1a", 0.4922, 0.8671, 0.9714], ["O", "1a", 0.4942, 0.2036, 0.6633], ["O", "1a", 0.5371, 0.191, 0.9591], ["O", "1a", 0.5943, 0.7953, 0.5725], ["O", "1a", 0.7236, 0.6768, 0.2801], ["O", "1a", 0.7451, 0.1624, 0.1012], ["O", "1a", 0.8021, 0.8384, 0.6585], ["O", "1a", 0.8059, 0.5141, 0.7332], ["O", "1a", 0.8242, 0.5351, 0.0516], ["O", "1a", 0.8566, 0.8463, 0.9721], ["O", "1a", 0.8667, 0.1403, 0.6452], ["O", "1a", 0.9442, 0.695, 0.4314]]}}, "notes_on_the_results": {"notes": ["DFT reaches this structure both by itself and after a learned potential has taken the relaxation's first steps. No distortion of lower symmetry was looked for, except any that an order of spins or orbitals brings, so the crystal may be unstable against one.", "Through its 5 O, Mg shares an edge with 1 S, and corners with 2 Cr and 3 S. Through their 6 O, Cr1 and Cr3 each share corners with 1 Mg and 6 S. Through its 6 O, Cr2 shares corners with 6 S. Through their 4 O, S1, S4 and S6 each share corners with 1 Mg and 3 Cr. Through its 4 O, S2 shares an edge with 1 Mg, and corners with 3 Cr. Through their 4 O, S3 and S5 each share corners with 3 Cr.", "Another structure of this formula, one from the Materials Project in space group R3, lies 62 meV per atom below the crystal. That structure has a formation energy of −1.807 eV per atom and 12.5 Å³ per atom, and is listed with 34 atoms in its primitive cell. On its own mesh of k-points, that structure's gap is 0.2 eV in r²SCAN+U (a full calculation may find another magnetic order, and a gap that differs by about 1 eV).", "Occupations of the d shells' natural orbitals, out of 1 for each spin, with U = 1 eV on Cr: Cr1, majority 0.97, 0.96 × 2, 0.28, 0.27 and minority 0.22, 0.21, 0.09, 0.08 × 2; Cr2, majority 0.97 × 2, 0.66, 0.33, 0.31 and minority 0.27, 0.25, 0.14, 0.11 × 2; Cr3, majority 0.97 × 2, 0.96, 0.28, 0.27 and minority 0.22, 0.21, 0.09 × 2, 0.07.", "The electrons with a U may settle in several states, and this is the lowest that a search found in this cell.", "The band gap is indirect, from the zone-boundary point k = (0, 0.5, 0) to Γ. Both edges of the gap belong to the majority spin. The least direct gap within one spin lies at the zone-boundary point k = (0, 0.5, 0). Here k is in the reciprocal axes of the conventional cell."]}, "run_times": {"relaxation_and_ground_state": ["The learned potential PET-OMat, first guess at the structure, which DFT may not use (34 atoms): 21 s on 4 vCPUs (AMD EPYC).", "r²SCAN+U single point, 55 runs: from 24 s (34 atoms, 3×3×3 k-mesh, spin-polarised, light settings) to 4.5 min (34 atoms, 192 k-points, spin-polarised) on 16 vCPUs, summing to 67 min.", "r²SCAN+U search for the lowest filling of the orbitals, 3 runs (34 atoms, 8 k-points, spin-polarised, light settings): 45 s to 4.6 min each on 4 vCPUs (Intel Xeon), summing to 8.2 min.", "r²SCAN+U relaxation, 5 runs (spin-polarised): from 84 s (34 atoms, 3×3×3 k-mesh, 11 steps) to 5.8 min (34 atoms, 100 k-points, 9 steps) on 16 vCPUs (Intel Xeon), summing to 15 min.", "r²SCAN+U single point with band energies, 2 runs (34 atoms, 144 k-points, spin-polarised): 3.4 min (bands at 30 k-points) and 5.6 min (bands at 197 k-points) on 16 vCPUs (Intel Xeon).", "Together these used 25 vCPU-hours."]}}